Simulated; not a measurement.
{"formula": "FeScTeO6", "space_group": "P4_2nm", "property": "Bader charges", "method": {"name": "r²SCAN+U (U = 2.5 eV on Fe), with Bader's analysis of the density", "program": "our DFT code", "known_error": "In our tests on over 100 crystals, our DFT code's and VASP's mean charges of an element differed by 0.01 e in the median, and by about 0.3 e at most, in perchlorates, where our DFT code's match a calculation with all the electrons."}, "notes": ["A Bader charge is not an oxidation state: in a salt it's usually smaller, and in an alloy it also counts how the atoms share the space.", "Our own script averages the atoms' charges, and gives any maximum of the density on a bond between two like atoms of a non-metal or metalloid to those atoms.", "The values leave out spin–orbit coupling.", "The remaining notes are on the crystal's structure and ground state.", "In our tests on oxides, the gap in r²SCAN with a U missed measured ones by 0.5 eV on average, and was about as often too wide as too narrow.", "r²SCAN+U can choose the wrong magnetic order, or give one to a crystal that really has none."], "values": {"mean_charges_e": {"Fe": 2.0, "Sc": 2.16, "Te": 3.47, "O": -1.27}, "mean_basin_volumes_Å3": {"Fe": 7.8, "Sc": 8.3, "Te": 8.5, "O": 12.9}}, "structure": {"cell": {"a": 4.687, "c": 9.28}, "sites": [["Fe", "2a", 0, 0, 0], ["Sc", "2a", 0, 0, 0.3291], ["Te", "2a", 0, 0, 0.6646], ["O", "4c", 0.186, 0.186, 0.8241], ["O", "4c", 0.1942, 0.1942, 0.5103], ["O", "4c", 0.2079, 0.2079, 0.1609]], "relaxed_in": "r²SCAN+U (U = 2.5 eV on Fe)", "starting_structure": "a calculated one from the Alexandria database"}, "ground_state": {"method": "r²SCAN+U", "program": "our DFT code", "energy_above_hull_meV_per_atom": 18, "magnetic_order": "antiferromagnetic"}, "run_times": {"this_property": ["Our DFT code, r²SCAN+U single point with Bader charges (36 atoms, 96 k-points, spin-polarised): 2.0 min on 16 vCPUs (AMD EPYC)."]}}